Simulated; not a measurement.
{"formula": "Bi2In4S9", "space_group": "P-3c1", "property": "lattice thermal conductivity", "of": {"temperature_K": 600}, "method": {"name": "the phonons' Boltzmann equation with three-phonon, four-phonon and isotope scattering, and wave-like tunnelling between branches, on forces from r²SCAN", "program": "The DFT code, phono3py 4.13 and FourPhonon 1.3, with our own scripts for the force constants", "known_error": "In our tests near 300 K, some in PBEsol, crystals that were too anharmonic for this method or had imaginary modes came out at 0.3 to 4 times the measured value."}, "notes": ["The crystal is taken as perfectly ordered, and any mixing of its elements on one kind of site, as in a solid solution, would usually lower the conductivity, and greatly if their masses differ widely.", "An element's sites are numbered in the order in which the structure lists them.", "Wavevectors q are in the reciprocal axes of the conventional cell.", "The vibrations are calculated without spin–orbit coupling, which can shift them with such heavy atoms.", "The remaining notes are on the crystal's structure and ground state.", "Without spin–orbit coupling, the gap in r²SCAN of a compound of Pb, Bi or Po can be far wider than the real one, as it is in PbTe and Bi₂Te₃.", "With spin–orbit coupling a gap in r²SCAN is usually too narrow, so it needn't be nearer the real one than the gap without."], "caution": "Some of these results are doubtful; see the notes after them.", "values": {"conductivity_W_per_m_K": null}, "structure": {"cell": {"a": 6.765, "c": 18.208}, "sites": [["Bi", "4c", 0, 0, 0.146], ["In", "4d", "1/3", "2/3", 0.0199], ["In", "4d", "1/3", "2/3", 0.3154], ["S", "6f", 0.32, 0, 0.25], ["S", "12g", 0.0343, 0.3829, 0.919]], "relaxed_in": "r²SCAN", "starting_structure": "a calculated one from the Alexandria database"}, "ground_state": {"method": "r²SCAN", "program": "dft", "energy_above_hull_meV_per_atom": 54, "magnetic_order": "none"}, "notes_on_the_results": {"notes": ["The conductivity isn't settled, since at 600 K the calculated widths of its phonons are on average 9.1% of their frequencies, and we trust this perturbation theory only up to 8%. The fitted force constants give no imaginary phonon.", "The solution itself came to 1.01 W/(m K), as a mean over directions. That and the figures below may be far off, and count as no values. In our tests, crystals that were too anharmonic mostly came out at 0.4 to 0.9 times their measured conductivities, but CuI at 4 times. The force constants were fitted to the forces in 48 randomly displaced supercells, with Born charges found by perturbation theory with r²SCAN.", "By direction, the solution came to 0.93 W/(m K) in the plane of a and b, and 1.16 along c.", "The heat capacity is 1.69 MJ/(m³ K). In displacements as large as classical thermal motion's, the cubic forces are 28% of the harmonic ones. The strongest bonds set that figure, which says little of a loosely held atom. Over all the modes, most of which carry little heat, the phonons' widths are on average 9.1% of their frequencies. Four-phonon collisions make 14% of the scattering of those that carry the heat.", "Half of the heat is carried by phonons below 29 cm⁻¹, and nine tenths below 95, in a spectrum that reaches 320. Half is carried by free paths of over 16 nm, in modes that hold 0.46% of the heat capacity. Half is carried by phonons that are faster than 1.9 km/s, and half by those that live longer than 8.6 ps. These medians follow whichever modes still carry the heat, so more scattering can raise them.", "By frequency, in steps of 20 cm⁻¹ from zero, the shares of the heat are 15, 54, 11, 5, 5, 3 and 1%, with 5% above 140. By branch, counted from the lowest at each wavevector, the first 6 carry 16, 29, 4, 7, 17 and 4%, and the other 84 together 22%.", "These are the 8 modes with the largest shares of the heat on this mesh of 147 wavevectors, each with its number of equivalent wavevectors, its frequency, speed and lifetime, and their joint share: branch 5 at q = (0, 0, 1/3), ×2, 26 cm⁻¹, 4.2 km/s, 32 ps, 11.9%; branch 2 at q = (1/7, 0, 0), ×6, 17 cm⁻¹, 2.0 km/s, 25 ps, 8.0%; branch 2 at q = (0, 1/7, 1/3), ×6, 22 cm⁻¹, 2.0 km/s, 30 ps, 7.4%; branch 2 at q = (1/7, 0, 1/3), ×6, 22 cm⁻¹, 2.0 km/s, 20 ps, 5.0%; branch 1 at q = (0, 1/7, 1/3), ×6, 21 cm⁻¹, 1.9 km/s, 18 ps, 4.0%; branch 1 at q = (1/7, 0, 0), ×6, 17 cm⁻¹, 2.0 km/s, 12 ps, 3.7%; branch 6 at q = (1/7, 0, 1/3), ×6, 44 cm⁻¹, 3.6 km/s, 4.3 ps, 3.7%; branch 5 at q = (0, 1/7, 1/3), ×6, 43 cm⁻¹, 3.1 km/s, 4.2 ps, 2.5%. The modes nearest Γ also stand for the longer waves that the mesh misses, so their shares, and those of the lowest frequencies, depend on the mesh.", "It would be 10% higher without four-phonon scattering, the same with one isotope of each element, and the same by relaxation times. Tunnelling between modes gives 42% of it, or 0.42 W/(m K), which is left out of the shares of the heat above. Our own correction for the longest sound waves, which phono3py's mesh samples poorly, gives 12% of the conductivity. In grains of 100 nm, whose walls scatter every phonon, it is 0.87 W/(m K), or 86% as much. That includes 0.42 W/(m K) of tunnelling, which was calculated again with the walls' scattering added to the modes' widths. Of the heat in those grains, tunnelling aside, half is carried below 33 cm⁻¹ and nine tenths below 110, and the lowest three branches carry 47%. With tunnelling, the conductivity within such a grain is 0.83 W/(m K) along a, 0.83 along b and 0.93 along c. Tunnelling isn't calculated again for the mean values without four-phonon scattering and with one isotope of each element, but is held at 0.42 W/(m K).", "By the fitted force constants, the lowest optical mode at Γ is 34 cm⁻¹, moving the atoms mostly perpendicular to c, with 43% of its kinetic energy on Bi, 38% on In (35% on In2) and 19% on S (11% on S1); and the lowest mode of the waves that double the cell, at A, is 19 cm⁻¹, moving the atoms mostly perpendicular to c, with 39% of its kinetic energy on In (20% on In2 and 19% on In1), 38% on Bi and 23% on S (15% on S2). Under 40 cm⁻¹ the fit can be off by tens of cm⁻¹, and can hide a weak instability. A mode can be low because its atoms are heavy, so these shares needn't show which atom is held most loosely.", "At 600 K its phonons are strongly damped. Heat then also shifts their frequencies, which is left out, and can change the value by a third or more.", "A separate calculation of its harmonic spectrum, by frozen waves, found no imaginary mode at its own wavevectors.", "The remaining notes are on the crystal's structure and ground state.", "Another structure of this formula, a measured one (COD 2107395) in space group P2_1/m, lies 48 meV per atom below the crystal.", "The ground state's band edges weren't searched for again with spin–orbit coupling, so its gap with that may be too wide."]}, "run_times": {"this_property": ["Drawing of randomly displaced supercells: 2 s on 4 vCPUs (AMD EPYC).", "r²SCAN single point, 52 runs: from 12 s (90 atoms, 3 k-points) to 84 s (150 atoms, 2×2×2 k-mesh) on 16 vCPUs, summing to 24 min.", "r²SCAN DFPT permittivity and Born charges with their ground state (30 atoms, 36 k-points, further k-points of its own for the field's response): 38 s on 16 vCPUs (AMD EPYC).", "phono3py and FourPhonon, phonon Boltzmann transport with three-phonon scattering and randomly sampled four-phonon processes, after a fit of force constants to given forces (30 atoms, 147 three-phonon q-points): 4.5 min on 16 vCPUs (AMD EPYC).", "Together these used 7.9 vCPU-hours."]}}